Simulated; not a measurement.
{"formula": "Ca2Ni3GaAs4", "space_group": "P-4m2", "property": "optical response and colour of a metal", "method": {"name": "r²SCAN", "program": "dft", "known_error": "In our tests on 21 metals, its reflectance near 633 nm missed the measured one by 4 percentage points in the median, but by 19 to 28 in copper, TiN and AuAl₂, and in an earlier test by 38 in VN."}, "notes": ["The spectrum is that of independent particles, without local fields or spin–orbit coupling. The free electrons' damping isn't calculated, but taken as 0.1 eV. The transitions between bands are smeared by 0.1 eV, and their lifetimes, which would smooth peaks and dips, are left out.", "A reflectance is a flat surface's at normal incidence, and the colour is that of its mirror reflection in daylight. They and ε are means over polarisations. The film is free-standing and has that mean ε, and the sunlight is AM1.5G. The sphere is far smaller than the wavelength, and a value for a range is a mean over photon energy. The dip is the lowest clear local minimum from 390 to 750 nm, and its place is only rough.", "The lowest plasmon is taken as the first energy at which ε₁ rises through zero with an ε₂ under 2, or under 5 if that zero is sharp. The strongest peak of energy loss can lie far higher. Over 8 eV ε₁ often grazes zero, so the plasmon can be many eV wide, and another zero could have counted. Its energy hasn't been tested against measurement."], "values": {"unscreened_plasma_energy_of_free_electrons_eV": 3.16, "least_unscreened_plasma_energy_over_polarisations_eV": 2.01, "polarisation_of_plasmon_and_onset": "across c", "lowest_plasmon_eV": 16.51, "interband_onset_eV": null, "reflectance_percent": {"450 nm": 41, "550 nm": 35, "633 nm": 44, "650 nm": 46}, "permittivity_at_633_nm": {"ε1": 1.3, "ε2": 10}, "dip_in_reflectance": {"wavelength_nm": 540, "reflectance_percent": 35}, "interband_ε2": {"0.5 eV": 74, "0.75 eV": 35, "1 eV": 24, "1.25 eV": 16, "1.5 eV": 14, "2 eV": 9.9, "3 eV": 12, "5 eV": 8.3}, "colour_CIELAB": {"L*": 68, "a*": 6, "b*": -4, "C*": 7}, "sunlight_absorbed_by_an_opaque_piece_percent": 47, "daylight_through_a_10_nm_film_percent": 40, "width_of_hyperbolic_range_eV": 0.0, "absorption_of_a_small_sphere_in_water_um2_per_um3": {"400 to 700 nm": 17, "700 to 1350 nm": 7.8}, "mean_interband_ε2_from_800_to_2500_nm": 28}, "structure": {"cell": {"a": 4.16, "c": 9.871}, "sites": [["Ca", "2g", 0, 0.5, 0.2634], ["Ni", "1a", 0, 0, 0], ["Ni", "2g", 0, 0.5, 0.6163], ["Ga", "1b", 0.5, 0.5, 0], ["As", "1c", 0.5, 0.5, 0.5], ["As", "1d", 0, 0, 0.5], ["As", "2g", 0, 0.5, 0.8531]], "relaxed_in": "r²SCAN", "starting_structure": "a calculated one from the Alexandria database"}, "ground_state": {"method": "r²SCAN", "program": "dft", "energy_above_hull_meV_per_atom": 112, "magnetic_order": "none"}, "notes_on_the_results": {"notes": ["The free electrons' plasma energy is 3.16 eV (3.6 across c and 2.0 along c). The plasmon is given for light polarised across c, where the crystal conducts best. That polarisation's ε₁ first rises through zero at 2.07 eV, but with an ε₂ of 7.9 that is too damped to count as a plasmon. The lowest zero that is sharp, or has little loss, is the plasmon at 16.51 eV.", "Up to 8 eV, the mean ε₂ of the transitions between bands has a local peak of 13 at 4.2 eV. For light polarised across c, the ε₂ of the transitions between bands is already over 1 at 0.3 eV, the lowest energy that is looked at, so no onset is given. A clear window, in which it stays under 1 just above the plasmon, is looked for only where the plasmon lies under 5 eV.", "At 633 nm, by axis, ε is −1.9 + 8.5i across c and 7.5 + 14i along c. Depending on the polarisation, it reflects 45% across c and 42% along c, a contrast of 3 points.", "Between 0.5 and 5 eV, a small sphere of it in water absorbs with its most prominent peak at 2.01 eV, where its cross-section for each volume is 19 μm² per μm³ and ε is −0.99 + 8.1i for the polarisation that absorbs most. By 5 eV that cross-section has risen further, to 54. The sphere's plasmon needs ε₁ near −3.5 and a small ε₂.", "From 4.73 eV to 5.97 eV, ε₁ is negative for one polarisation and positive for another, and that is the widest of several such stretches. But to count as hyperbolic it has to be larger in size than ε₂ in both, and no such range is 0.05 eV wide. Within that stretch it comes nearest at 5.83 eV, where ε is −1.7 + 9.4i across c and 1.7 + 9.4i along c."]}, "run_times": {"this_property": ["r²SCAN single point with independent-particle optics (10 atoms, 384 k-points, 192-point k-mesh for the optics, 150 bands, k·p interpolation between the k-points): 1.9 min on 4 vCPUs (Intel Xeon)."]}}